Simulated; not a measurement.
{"formula": "Rb3Li3As2", "space_group": "R-3m", "property": "relaxed structure and formation energy", "method": {"name": "r²SCAN+rVV10", "program": "dft"}, "notes": ["A learned potential took the relaxation's first steps, and DFT finished it. No distortion of lower symmetry was looked for, except any that an order of spins or orbitals brings, so the crystal may be unstable against one.", "The hull is built from a list of measured and predicted phases of these elements, in the same method. Most of those were relaxed by a learned potential and then loosely by DFT, which in a few left the potential's cell as it was.", "A label such as Rb1 counts that element's sites, in the structure's order.", "The formation energy is relative to bcc Rb, bcc Li and grey As.", "Our list of phases has no other structure of this formula, so none was compared.", "The gap in r²SCAN+rVV10 is typically 20 to 30% too narrow, by our tests."], "structure": {"cell": {"a": 6.158, "c": 22.237}, "sites": [["Rb", "3a", 0, 0, 0], ["Rb", "6c", 0, 0, 0.3989], ["Li", "9d", 0.5, 0, 0.5], ["As", "6c", 0, 0, 0.2438]], "relaxed_in": "r²SCAN+rVV10", "before_relaxation": {"source": "a calculated one, made by putting other elements into a structure from the Materials Project or the Crystallography Open Database and relaxing it with the learned potential PET-OMat", "space_group": "R-3m", "cell": {"a": 6.28, "c": 22.349}, "sites": [["Rb", "3a", 0, 0, 0], ["Rb", "6c", 0, 0, 0.4004], ["Li", "9d", 0.5, 0, 0.5], ["As", "6c", 0, 0, 0.243]]}}, "values": {"formation_energy_eV_per_atom": -0.607, "energy_above_hull_meV_per_atom": 30, "cohesive_energy_eV_per_atom": 2.29, "band_gap_eV": 1.3, "gap_is_direct": false, "least_direct_gap_eV": 1.6, "density_g_per_cm3": 2.91, "volume_Å3_per_atom": 30.43, "magnetic_order": "none", "dimensions_of_bonding": 3, "is_polar": false, "nearest_neighbours_Å": {"Li–As": 2.47, "Rb–As": 3.45, "Rb–Rb": 3.84}, "neighbours": {"Rb1": "6 Rb at 3.84 Å, 6 As at 4.07 Å and 6 Li at 4.11 Å [RbAs₆ octahedron, angles 82 to 98°]", "Rb2": "4 As (1 at 3.45 and 3 at 3.60 Å), 6 Li at 3.81 Å and 3 Rb at 3.84 Å", "Li": "2 As at 2.47 Å (180° apart), 4 Li at 3.08 Å and 6 Rb (4 at 3.81 and 2 at 4.11 Å)", "As": "3 Li at 2.47 Å and 7 Rb (1 at 3.45, 3 at 3.60 and 3 at 4.07 Å)"}, "lowest_mixture_of_other_formulas": [{"formula": "Rb2LiAs", "space_group": "Cmcm", "share_of_atoms": 0.5, "formation_energy_eV_per_atom": -0.57, "structure_is_from": "Alexandria"}, {"formula": "RbLi2As", "space_group": "Pmmn", "share_of_atoms": 0.5, "formation_energy_eV_per_atom": -0.704, "structure_is_by_analogy": true}], "energy_above_that_mixture_meV_per_atom": 30}, "notes_on_the_results": {"notes": ["No moments survive from a start with parallel spins.", "The band gap is indirect, from a point near k = (0.12, 0.44, 1) to Γ. The least direct gap lies at Γ. Here k is in the reciprocal axes of the conventional cell."], "on_the_method": {"known_error": "On compounds with a large volume per atom in our tests, it missed measured formation enthalpies by 0.06 eV per atom and volumes by 1.7% on average. Its competing phases and elements may have used any of our builds. Put on one zero, their energies agreed within 0.13 meV per atom in nine of ten, but about one magnetic run in fifty ended in another state."}}, "run_times": {"relaxation_and_ground_state": ["The learned potential PET-MAD, first guess at the structure, which DFT may not use (8 atoms): 9 s on 4 vCPUs (AMD EPYC).", "r²SCAN+rVV10 single point, 2 runs (8 atoms): 12 s (196 k-points) and 24 s (49 k-points, spin-polarised) on 4 vCPUs (Intel Xeon).", "r²SCAN+rVV10 relaxation (8 atoms, 49 k-points, 6 steps): 18 s on 4 vCPUs (Intel Xeon).", "r²SCAN+rVV10 single point with band energies, 2 runs (8 atoms, 49 k-points): 9 s (bands at 11 k-points) and 14 s (bands at 49 k-points) on 4 vCPUs (Intel Xeon).", "Together these used 5.7 vCPU-minutes."]}}